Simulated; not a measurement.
{"formula": "ThTe2At2", "space_group": "C2/m", "property": "relaxed structure and formation energy", "method": {"name": "r²SCAN+rVV10", "program": "our DFT code", "known_error": "On layered crystals in our tests, it missed measured formation enthalpies by 0.08 eV per atom and volumes by 1.9% on average."}, "notes": ["A learned potential took the relaxation's first steps, and DFT finished it. No distortion of lower symmetry was looked for, except any that an order of spins or orbitals brings, so the crystal may be unstable against one.", "The values with spin–orbit coupling rest on a further run, with no atom moved. All the others leave it out. In our tests on ThN and ThTe, the coupling raised the formation energy by 0.01 eV per atom in our DFT code, but by 0.06 and 0.03 in VASP.", "The hull is built from a list of measured and predicted phases of these elements, in the same method. Most of those were relaxed by a learned potential and then loosely by DFT, which in a few left the potential's cell as it was.", "A label such as Te1 counts that element's sites, in the structure's order.", "Our list of phases has no other structure of this formula, so none was compared.", "Nearly all the compounds of At from which the hull is built are copies of like elements' compounds, so a missing competing phase is likelier than usual.", "Spin–orbit coupling, left out unless a result names it, is strong in At. In our r²SCAN tests it raised four astatides' formation energies by 0.2 eV per At atom, lowered KAtF₄'s by as much, and narrowed the astatides' gaps by up to 0.9 eV.", "Its two gaps alone don't show whether spin–orbit coupling has inverted the bands.", "Without spin–orbit coupling, a narrow gap in r²SCAN+rVV10 of a compound of Sb, Te, Hg or Tl can be too wide as well as too narrow.", "With spin–orbit coupling a gap in r²SCAN+rVV10 is usually too narrow, unless the bands are inverted, so it needn't be nearer the real one than the gap without."], "structure": {"cell": {"a": 7.813, "b": 14.514, "c": 7.918, "beta": 110.33}, "sites": [["Th", "4g", 0, 0.1408, 0], ["Te", "4i", 0.1291, 0, 0.3354], ["Te", "4i", 0.3369, 0, 0.1185], ["At", "8j", 0.2338, 0.2051, 0.7417]], "relaxed_in": "r²SCAN+rVV10", "before_relaxation": {"source": "a guess, made by putting other elements into another crystal's structure, with its cell estimated from like compounds, by learned potentials and a fit to DFT's volumes", "space_group": "C2/m", "cell": {"a": 7.871, "b": 14.547, "c": 8.254, "beta": 108.19}, "sites": [["Th", "4g", 0, 0.14, 0], ["Te", "4i", 0.1329, 0, 0.3224], ["Te", "4i", 0.3316, 0, 0.0998], ["At", "8j", 0.2283, 0.2076, 0.7412]]}}, "values": {"formation_energy_eV_per_atom": -1.015, "energy_above_hull_meV_per_atom": 0, "band_gap_eV": 1.11, "gap_is_direct": false, "least_direct_gap_eV": 1.14, "density_g_per_cm3": 7.16, "volume_Å3_per_atom": 42.09, "magnetic_order": "none", "formation_energy_with_spin_orbit_eV_per_atom": -0.945, "band_gap_with_spin_orbit_eV": 0.83, "least_direct_gap_with_spin_orbit_eV": 0.88, "dimensions_of_bonding": 2, "is_polar": false, "nearest_neighbours_Å": {"Te–Te": 2.74, "Th–Te": 3.2, "Th–At": 3.25}, "neighbours": {"Th": "4 Te (2 at 3.20 and 2 at 3.22 Å) and 4 At (2 at 3.25 and 2 at 3.31 Å)", "Te1": "1 Te at 2.74 Å and 2 Th at 3.22 Å", "Te2": "1 Te at 2.74 Å and 2 Th at 3.20 Å", "At": "2 Th at 3.25 and 3.31 Å (100° apart)"}, "lowest_mixture_of_other_formulas": [{"formula": "ThAt4", "space_group": "P2_1/c", "share_of_atoms": 0.5, "formation_energy_eV_per_atom": -1.104, "structure_is_by_analogy": true}, {"formula": "ThTe3", "space_group": "P2_1/m", "share_of_atoms": 0.4, "formation_energy_eV_per_atom": -1.141, "structure_is_from": "the Materials Project"}, {"formula": "Te", "share_of_atoms": 0.1}], "energy_above_that_mixture_meV_per_atom": -7}, "notes_on_the_results": {"notes": ["Through its 4 Te, Th shares a face with 1 Th. That count leaves out At.", "The strongest bonds, judged by their lengths, form layers, and the shortest contact between those is Te–Te at 3.81 Å.", "The formation energy is relative to fcc Th, trigonal Te and solid At₂ (a calculated form, as the solid has never been made).", "The relaxed crystal is itself among the listed phases, one built by analogy with a form of ThTe₂I₂.", "Astatine and thorium have no stable isotopes, so this crystal is radioactive.", "No moments survive from a start with parallel spins.", "The band gap is indirect, from a point near k = (0.37, 0, −0.37) to a point near k = (0.5, 0, −0.51). At their nearest, the two edges' k-points lie 0.13 Å⁻¹ apart. The least direct gap lies at a point near k = (0.5, 0, −0.51). Here k is in the reciprocal axes of the conventional cell."]}, "run_times": {"relaxation_and_ground_state": ["The learned potential PET-MAD, first guess at the structure, which DFT may not use (10 atoms): 14 s on 4 vCPUs (Intel Xeon).", "Our DFT code, r²SCAN+rVV10 single point, 2 runs (10 atoms): 42 s (20 k-points) and 3.1 min (3×3×3 k-mesh, spin-polarised) on 4 vCPUs (Intel Xeon).", "Our DFT code, r²SCAN+rVV10 relaxation, 2 runs (10 atoms): 51 s (108 k-points, 2 steps) and 2.1 min (3×3×3 k-mesh, 27 steps) on 16 vCPUs.", "Our DFT code, r²SCAN+rVV10 single point with band energies, 2 runs (10 atoms, 3×3×3 k-mesh): 22 s (bands at 55 k-points) and 46 s (bands at 82 k-points) on 16 vCPUs (Intel Xeon).", "Our DFT code, r²SCAN+rVV10 single point with band energies (10 atoms, 3×3×3 k-mesh, bands at 15 k-points): 73 s on 4 vCPUs (Intel Xeon).", "Our DFT code, r²SCAN+rVV10+SOC single point with band energies, 2 runs (10 atoms, 20 k-points): 72 s (bands at 13 k-points) and 8.1 min (with a search for the band edges over many further k-points) on 16 vCPUs.", "Together these used 3.9 vCPU-hours."]}}